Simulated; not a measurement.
{"series": "Guests making the same hops into vacancies of amorphous TaB₂, in which only the guest changes", "guest": "Ir", "host": "amorphous TaB₂", "what": "One Ir atom on a site of Ta, hopping into a vacancy of that site's element beside it. A real glass needn't diffuse by vacancies, which can close up, above all when it's warm.", "method": "Plane-wave PAW DFT in our DFT code, in neutral cells at the host's own lattice, with a Gaussian smearing of 0.1 eV and no vibrational terms. r²SCAN relaxed the atoms to about 0.025 eV/Å, and ran climbing-image elastic bands to 0.06, at the one k-point (¼, ¼, ¼) and without the program's default test that a top has only one unstable direction. Its energies are single points with a search for lower electronic states, on a shifted 2×2×2 mesh, with a smooth cutoff centred on 570 eV, and are extrapolated to no smearing. PBEsol and RPBE have the same structures, scaled to the host's volume in that functional, with no relaxation or search of their own, so a very low barrier can come out negative. They start from r²SCAN's state, or for a foreign guest from V to Ni afresh, with a moment on it.", "search": "The learned potential PET-MAD-S 1.6 tried 24 random vacancies, each with up to three of its nearest like atoms. 24 stayed open at both ends of a hop with a barrier, and each took its easiest such hop. r²SCAN ran 12 of them for the host's own atom, and these are among those that it confirmed. So they aren't a fair sample of all its sites, and probably favour that atom over a guest. A guest starts from that atom's band. The potential also relaxed three bowed paths for it, and r²SCAN ran the lowest that went another way, if that was about as low. Other neighbours' hops, and the vacancy's way back round the guest, weren't tried.", "definitions": "The substitution energy is that of exchanging a host atom for the guest, with both elements as reservoirs. It and the binding count from any lower state to which the host relaxed once its atom was put back (host_settled_by_eV). A vacancy's formation energy is against its own element too. The binding is positive where the guest makes the vacancy cheaper to form. The barrier is the path's top over its start. The activation over the host's own atom is the guest's barrier, less that atom's on the same hop and less the binding. An element's reference is its crystal, relaxed in each functional: face-centred cubic Ir; body-centred cubic Ta. A rate is (kT/h) exp(−barrier/kT), with that prefactor assumed, for a guest that is already at the start. It ignores the hop back, and so is no rate of diffusion. Neighbours lie within 0.45 Å of the sum of the two covalent radii. Charges and volumes are Bader's, and are null where the program warned of unstable basins at or beside the guest, and for Be, whose charges proved erratic. Moments are Hirshfeld's, and in a host that is otherwise no magnet a small one on the cell alone may be an artefact. atoms_near lists those within 3.6 Å of the guest, by their x, y and z from it in Å. band is at the one k-point, and gives each image's distance of the guest from its start in Å, and its energy in eV. Of the other bands, an unfinished one was usually stopped as too high, so its top is no saddle, and one to no well ends under 0.05 eV below its top. band's_warnings are the program's own codes. estimated_change_at_a_relaxed_volume_eV comes from the pressures and the bulk modulus, and isn't included in any value.", "lab_check": "This sort of host hasn't been checked. In metallic glasses, changes between guests in the main method's mean activation over the host's own atom missed those in measured activation energies of diffusion by 105% of their size.", "known_errors": "Sites differ, and one guest's barriers in one host scatter by a median 60% of their mean. A missed path leaves a barrier too high. Twice as many bowed paths from another seed moved 48 barriers by a mean of 0.000 eV (0.0% of their mean size). Going from the one k-point to the mesh moved 1309 barriers of voids and vacancies by a mean of 0.05 eV (5% of their mean size), and a 3×3×3 mesh then moved 16 voids' barriers by a mean of 0.02 eV (1% of their mean size). VASP's r²SCAN, on the same structures, differed from 23 barriers by a mean of 0.005 eV (0.5% of their mean size). The test of a top's order left 13 voids' barriers unchanged, 12 of them in metallic glasses. Three more, in trial cells of nitrides, gave no comparison, as the repeat found a lower start. No larger cell was tried.", "the_host": {"cells": "3 periodic cells with no surface, chosen from four or five for a low energy and no strong Bragg peak, though so small a cell can be partly ordered or demixed. Learned potentials quenched them from the melt (NEP89, under 1 GPa, at about 40 K/ps). The learned PET-MAD-S 1.6 annealed each briefly and kept whichever of 520 or more local disturbances, swaps of unlike atoms among them, lowered it, and r²SCAN relaxed it to about zero stress. Such a glass can still settle further, and a deposited film can be more porous, less pure or crystalline.", "atoms_in_a_cell": {"B": 80, "Ta": 40}, "in_r²SCAN_without_spin": {"density_g_cm3": 11.28, "one_cell's_rough_bulk_modulus_GPa": 250, "states_at_the_Fermi_level_per_eV_and_atom": 0.24, "mean_Bader_charges_e": {"B": -0.72, "Ta": 1.44}}}, "over_the_hops": {"on_Ta_sites": {"substitution_energy_eV": {"count": 4, "mean": {"r²SCAN": 1.62, "PBEsol": 1.7, "RPBE": 1.52}, "r²SCAN's_range": [0.65, 2.24], "r²SCAN's_standard_error": 0.37, "methods'_agreement_beyond_0.05_eV": {"on_each_member's_sign": {"agree": 4, "disagree": 0}, "on_each_pair's_order": {"agree": 5, "disagree": 1}}}, "binding_to_the_vacancy_eV": {"count": 4, "mean": {"r²SCAN": 0.06, "PBEsol": 0.02, "RPBE": 0.04}, "r²SCAN's_range": [-0.44, 0.43], "r²SCAN's_standard_error": 0.18, "methods'_agreement_beyond_0.05_eV": {"on_each_member's_sign": {"agree": 3, "disagree": 0, "too_close_to_tell": 1}, "on_each_pair's_order": {"agree": 6, "disagree": 0}}}, "barrier_eV": {"count": 4, "mean": {"r²SCAN": 0.83, "PBEsol": 0.82, "RPBE": 0.75}, "r²SCAN's_range": [0.1, 1.44], "r²SCAN's_standard_error": 0.28, "methods'_agreement_beyond_0.05_eV": {"on_each_member's_sign": {"agree": 4, "disagree": 0}, "on_each_pair's_order": {"agree": 5, "disagree": 1}}}, "activation_over_the_host's_own_atom_eV": {"count": 4, "mean": {"r²SCAN": -1.12, "PBEsol": -1.17, "RPBE": -1.13}, "r²SCAN's_range": [-1.99, 0.3], "r²SCAN's_standard_error": 0.5, "methods'_agreement_beyond_0.05_eV": {"on_each_member's_sign": {"agree": 4, "disagree": 0}, "on_each_pair's_order": {"agree": 6, "disagree": 0}}}}}, "hops": [{"hop": 1, "cell": 1, "between_sites_of": "Ta", "barrier_eV": {"r²SCAN": 0.1, "PBEsol": 0.16, "RPBE": 0.1}, "end_over_start_eV": {"r²SCAN": 0.03, "PBEsol": 0.09, "RPBE": 0.0}, "substitution_energy_eV": {"r²SCAN": 2.14, "PBEsol": 2.31, "RPBE": 2.0}, "binding_to_the_vacancy_eV": {"r²SCAN": 0.19, "PBEsol": 0.16, "RPBE": 0.15}, "activation_over_the_host's_own_atom_eV": {"r²SCAN": -1.99, "PBEsol": -2.16, "RPBE": -1.89}, "barrier_of_the_host's_own_atom_eV": {"r²SCAN": 1.9, "PBEsol": 2.16, "RPBE": 1.85}, "vacancy's_formation_energy_with_no_guest_eV": {"r²SCAN": 2.58, "PBEsol": 2.85, "RPBE": 2.42}, "log10_of_the_hop's_rate_per_s": {"100 °C": {"r²SCAN": 11.5, "PBEsol": 10.7, "RPBE": 11.5, "spread": 0.8}, "400 °C": {"r²SCAN": 12.4, "PBEsol": 11.9, "RPBE": 12.4, "spread": 0.5}}, "in_r²SCAN": {"with_no_vacancy": {"distance_from_the_site_Å": 0.8, "neighbours": {"B": {"count": 6, "shortest_Å": 2.07, "mean_Å": 2.38}, "Ta": {"count": 6, "shortest_Å": 2.66, "mean_Å": 2.95}}, "charge_e": -0.67, "volume_Å³": 18.2, "moment_μB": 0.0}, "at_the_start": {"neighbours": {"B": {"count": 7, "shortest_Å": 2.19, "mean_Å": 2.37}, "Ta": {"count": 6, "shortest_Å": 2.62, "mean_Å": 3.13}}, "charge_e": -0.42, "volume_Å³": 18.6, "moment_μB": 0.0, "atoms_near": "B 1.40 1.63 -0.39; B 0.00 2.15 0.46; B -1.70 1.51 0.06; B 1.31 -1.61 1.09; B -0.36 -1.82 1.45; B -1.26 -2.22 0.07; Ta 0.44 0.13 2.58; B 1.96 -1.76 -0.48; Ta -0.44 2.11 -1.91; Ta 2.97 0.06 0.49; B -2.61 -1.66 -0.93; B 0.27 0.29 -3.28; B 1.35 -2.30 -2.02; Ta -2.65 0.30 -2.07; Ta -0.89 -2.22 -2.47; Ta 2.32 1.03 -2.34; B -3.39 1.00 0.13; B -1.06 -1.61 3.03"}, "at_the_top": {"neighbours": {"B": {"count": 7, "shortest_Å": 2.16, "mean_Å": 2.37}, "Ta": {"count": 5, "shortest_Å": 2.68, "mean_Å": 3.07}}, "charge_e": -0.4, "volume_Å³": 18.7, "moment_μB": 0.0, "atoms_near": "B -1.41 1.63 0.09; B 0.32 2.16 0.48; B 1.66 1.54 -0.38; B 0.03 -1.79 1.50; B -0.88 -2.24 0.16; B 1.68 -1.55 1.09; B -2.08 -1.45 -0.76; Ta 0.79 0.18 2.55; Ta -0.09 2.16 -1.88; B 2.34 -1.74 -0.45; Ta -2.30 0.37 -2.04; B -3.10 1.08 0.14; Ta -0.50 -2.16 -2.45; B 0.61 0.33 -3.25; Ta 3.34 0.09 0.49; B 1.71 -2.24 -1.99; B -0.70 -1.54 3.06"}, "moving_most_across_the_top": "the guest", "at_the_end": {"neighbours": {"B": {"count": 6, "shortest_Å": 2.12, "mean_Å": 2.25}, "Ta": {"count": 4, "shortest_Å": 2.79, "mean_Å": 3.03}}, "charge_e": -0.46, "volume_Å³": 19.4, "moment_μB": 0.0}, "jump_Å": 1.91, "neighbours_left_behind": 8, "other_atoms_that_moved_over_1_Å": [], "band": [[0.0, 0.0], [0.3, 0.09], [0.7, 0.03], [0.9, -0.02], [1.2, -0.22], [1.3, -0.29], [1.6, -0.12], [1.9, -0.1]], "band's_warnings": ["neb_end_point"], "moved_with_spin": false, "rise_in_the_cell's_pressure_from_start_to_top_GPa": 0.16, "estimated_change_at_a_relaxed_volume_eV": {"barrier": 0.0}}}, {"hop": 2, "cell": 1, "between_sites_of": "Ta", "barrier_eV": {"r²SCAN": 0.82, "PBEsol": 0.89, "RPBE": 0.77}, "end_over_start_eV": {"r²SCAN": -0.49, "PBEsol": -0.61, "RPBE": -0.44}, "substitution_energy_eV": {"r²SCAN": 2.24, "PBEsol": 2.26, "RPBE": 2.12}, "binding_to_the_vacancy_eV": {"r²SCAN": 0.04, "PBEsol": 0.05, "RPBE": 0.07}, "activation_over_the_host's_own_atom_eV": {"r²SCAN": -1.62, "PBEsol": -1.64, "RPBE": -1.62}, "barrier_of_the_host's_own_atom_eV": {"r²SCAN": 2.4, "PBEsol": 2.49, "RPBE": 2.32}, "vacancy's_formation_energy_with_no_guest_eV": {"r²SCAN": 2.22, "PBEsol": 2.64, "RPBE": 2.1}, "log10_of_the_hop's_rate_per_s": {"100 °C": {"r²SCAN": 1.9, "PBEsol": 0.9, "RPBE": 2.4, "spread": 1.5}, "400 °C": {"r²SCAN": 7.0, "PBEsol": 6.5, "RPBE": 7.4, "spread": 0.9}}, "in_r²SCAN": {"with_no_vacancy": {"distance_from_the_site_Å": 0.4, "neighbours": {"B": {"count": 8, "shortest_Å": 2.23, "mean_Å": 2.33}, "Ta": {"count": 5, "shortest_Å": 2.74, "mean_Å": 2.94}}, "charge_e": -0.38, "volume_Å³": 15.9, "moment_μB": 0.0}, "at_the_start": {"neighbours": {"B": {"count": 8, "shortest_Å": 2.2, "mean_Å": 2.34}, "Ta": {"count": 4, "shortest_Å": 2.7, "mean_Å": 2.96}}, "charge_e": -0.3, "volume_Å³": 16.5, "moment_μB": 0.0, "atoms_near": "B 0.25 2.15 -0.43; B -2.18 0.21 0.53; B 1.17 1.72 0.89; B 0.97 1.18 -1.68; B 1.58 -1.53 -0.61; B -0.03 -2.24 -0.50; B 1.10 0.74 2.17; B 2.28 -0.01 -1.31; Ta -1.69 1.54 -1.44; Ta 0.28 -0.87 -2.62; B -2.08 -0.96 1.84; B 0.41 -0.55 2.87; Ta -2.16 -1.64 -1.36; B 2.66 0.97 1.41; B -0.74 -1.85 2.48; Ta 1.30 -2.50 1.76; B -2.83 1.76 0.71; B 0.78 3.39 0.54; B -1.81 -0.20 -3.02; B -1.32 -0.47 3.26; B 0.16 1.41 -3.27"}, "at_the_top": {"neighbours": {"B": {"count": 8, "shortest_Å": 2.1, "mean_Å": 2.3}, "Ta": {"count": 5, "shortest_Å": 2.88, "mean_Å": 3.3}}, "charge_e": -0.14, "volume_Å³": 17.5, "moment_μB": 0.0, "atoms_near": "B -2.05 -0.06 -0.45; B 1.63 0.51 1.30; B 1.69 1.40 -0.06; B -1.68 -1.29 0.79; B 0.93 -0.89 1.85; B 0.79 1.63 -1.37; B -0.89 -0.81 2.24; B -0.27 -2.15 1.43; B -2.32 1.57 -0.19; Ta -1.21 1.20 -2.32; B 0.42 -2.52 -1.54; B 2.02 -1.84 -1.63; B 1.47 0.86 -2.73; B 3.14 0.63 0.46; Ta 0.16 1.03 3.06; B 1.28 3.05 -0.53; Ta 1.78 -2.83 0.76; Ta -2.72 0.60 2.04; Ta -1.74 -1.94 -2.30; B 2.69 -0.36 -2.33"}, "moving_most_across_the_top": "the guest", "at_the_end": {"neighbours": {"B": {"count": 6, "shortest_Å": 2.12, "mean_Å": 2.26}, "Ta": {"count": 5, "shortest_Å": 2.74, "mean_Å": 2.99}}, "charge_e": -0.61, "volume_Å³": 17.3, "moment_μB": 0.0}, "jump_Å": 2.72, "neighbours_left_behind": 8, "other_atoms_that_moved_over_1_Å": [], "band": [[0.0, 0.0], [0.6, 0.12], [1.1, 0.8], [1.6, 0.11], [2.0, 0.27], [2.2, 0.4], [2.5, 0.13], [2.7, -0.32]], "moved_with_spin": false, "rise_in_the_cell's_pressure_from_start_to_top_GPa": 0.38, "estimated_change_at_a_relaxed_volume_eV": {"barrier": 0.01}}}, {"hop": 3, "cell": 2, "between_sites_of": "Ta", "barrier_eV": {"r²SCAN": 1.44, "PBEsol": 1.52, "RPBE": 1.33}, "end_over_start_eV": {"r²SCAN": 0.51, "PBEsol": 0.61, "RPBE": 0.47}, "substitution_energy_eV": {"r²SCAN": 1.46, "PBEsol": 1.53, "RPBE": 1.34}, "binding_to_the_vacancy_eV": {"r²SCAN": 0.43, "PBEsol": 0.42, "RPBE": 0.37}, "activation_over_the_host's_own_atom_eV": {"r²SCAN": -1.19, "PBEsol": -1.16, "RPBE": -1.18}, "barrier_of_the_host's_own_atom_eV": {"r²SCAN": 2.2, "PBEsol": 2.27, "RPBE": 2.14}, "vacancy's_formation_energy_with_no_guest_eV": {"r²SCAN": 2.17, "PBEsol": 2.62, "RPBE": 2.06}, "log10_of_the_hop's_rate_per_s": {"100 °C": {"r²SCAN": -6.6, "PBEsol": -7.7, "RPBE": -5.1, "spread": 2.6}, "400 °C": {"r²SCAN": 2.4, "PBEsol": 1.7, "RPBE": 3.2, "spread": 1.5}}, "in_r²SCAN": {"with_no_vacancy": {"distance_from_the_site_Å": 0.6, "neighbours": {"B": {"count": 5, "shortest_Å": 2.09, "mean_Å": 2.18}, "Ta": {"count": 6, "shortest_Å": 2.68, "mean_Å": 2.97}}, "charge_e": -0.66, "volume_Å³": 16.7, "moment_μB": 0.0}, "at_the_start": {"neighbours": {"B": {"count": 8, "shortest_Å": 2.14, "mean_Å": 2.32}, "Ta": {"count": 5, "shortest_Å": 2.76, "mean_Å": 3.12}}, "charge_e": -0.35, "volume_Å³": 17.4, "moment_μB": 0.0, "atoms_near": "B -0.19 -1.76 1.20; B -0.55 1.31 1.68; B -1.72 -0.06 -1.43; B 1.90 0.29 -1.22; B -1.08 -0.45 2.00; B 1.22 1.55 1.24; B 2.30 0.44 0.52; B 0.93 1.69 -1.85; Ta 0.34 -0.53 -2.69; Ta 1.42 -0.43 2.52; Ta -2.32 -1.81 0.33; B -1.64 -1.74 -2.08; B -1.67 2.48 1.11; B 0.28 3.17 -0.98; B 3.13 -0.93 1.04; Ta -1.30 2.17 -2.35; B -0.31 -2.90 -1.86; B 2.43 -1.05 -2.25; B 0.66 1.78 2.94; B 0.94 -2.77 1.94; Ta -3.07 0.80 1.53; B -3.08 1.01 -1.41"}, "at_the_top": {"neighbours": {"B": {"count": 5, "shortest_Å": 2.03, "mean_Å": 2.3}, "Ta": {"count": 5, "shortest_Å": 2.63, "mean_Å": 3.02}}, "charge_e": -0.42, "volume_Å³": 18.1, "moment_μB": 0.0, "atoms_near": "B -0.85 -0.24 1.82; B -0.82 -1.43 -1.31; B 1.77 0.34 -1.48; B 1.36 1.82 -0.71; Ta -0.16 1.03 -2.41; B -2.15 -0.19 -1.56; B 0.40 -1.23 2.46; B -2.23 1.45 -1.06; B 1.85 2.01 1.05; Ta -2.86 -0.28 0.79; Ta -1.18 -2.52 1.09; B 1.98 -0.85 2.10; B 0.21 -2.88 -0.85; B 2.63 0.60 1.55; B -1.69 1.08 2.45; Ta 0.78 1.13 2.85; B 2.99 -0.92 0.66; B 2.91 -0.93 -1.07; Ta 1.31 -1.61 -2.64; B 0.43 3.18 -1.40"}, "moving_most_across_the_top": "the guest", "at_the_end": {"neighbours": {"B": {"count": 7, "shortest_Å": 2.1, "mean_Å": 2.31}, "Ta": {"count": 6, "shortest_Å": 2.7, "mean_Å": 3.1}}, "charge_e": -0.55, "volume_Å³": 17.4, "moment_μB": 0.0}, "jump_Å": 2.61, "neighbours_left_behind": 9, "other_atoms_that_moved_over_1_Å": [], "band": [[0.0, 0.0], [0.2, 0.33], [0.8, 1.22], [1.3, 1.24], [1.7, 1.4], [2.0, 1.19], [2.5, 0.62], [2.6, 0.57]], "moved_with_spin": false, "rise_in_the_cell's_pressure_from_start_to_top_GPa": 0.74, "estimated_change_at_a_relaxed_volume_eV": {"barrier": 0.02}}}, {"hop": 4, "cell": 3, "between_sites_of": "Ta", "barrier_eV": {"r²SCAN": 0.95, "PBEsol": 0.71, "RPBE": 0.79}, "end_over_start_eV": {"r²SCAN": -0.72, "PBEsol": -0.97, "RPBE": -0.77}, "substitution_energy_eV": {"r²SCAN": 0.65, "PBEsol": 0.69, "RPBE": 0.61}, "binding_to_the_vacancy_eV": {"r²SCAN": -0.44, "PBEsol": -0.54, "RPBE": -0.43}, "activation_over_the_host's_own_atom_eV": {"r²SCAN": 0.3, "PBEsol": 0.28, "RPBE": 0.2}, "barrier_of_the_host's_own_atom_eV": {"r²SCAN": 1.09, "PBEsol": 0.97, "RPBE": 1.02}, "vacancy's_formation_energy_with_no_guest_eV": {"r²SCAN": 2.67, "PBEsol": 2.96, "RPBE": 2.54}, "log10_of_the_hop's_rate_per_s": {"100 °C": {"r²SCAN": 0.0, "PBEsol": 3.3, "RPBE": 2.2, "spread": 3.3}, "400 °C": {"r²SCAN": 6.0, "PBEsol": 7.8, "RPBE": 7.2, "spread": 1.8}}, "in_r²SCAN": {"with_no_vacancy": {"distance_from_the_site_Å": 0.8, "neighbours": {"B": {"count": 8, "shortest_Å": 2.17, "mean_Å": 2.28}, "Ta": {"count": 4, "shortest_Å": 2.73, "mean_Å": 2.82}}, "charge_e": -0.65, "volume_Å³": 15.9, "moment_μB": 0.0}, "at_the_start": {"neighbours": {"B": {"count": 8, "shortest_Å": 2.17, "mean_Å": 2.26}, "Ta": {"count": 3, "shortest_Å": 2.63, "mean_Å": 2.69}}, "charge_e": -0.59, "volume_Å³": 16.3, "moment_μB": 0.0, "atoms_near": "B 1.78 0.31 -1.20; B 0.06 1.79 1.26; B 0.91 -1.63 1.16; B -1.53 1.21 1.04; B -1.05 -0.31 -1.95; B -2.04 -0.41 0.82; B -1.76 -1.25 -0.69; B 0.65 -0.23 -2.49; Ta 0.68 -2.24 -1.18; Ta -0.52 -0.26 2.65; Ta 2.36 0.69 1.19; B -2.03 1.41 -1.73; B -0.28 -2.60 1.87; B 2.87 1.75 -1.00; B 0.83 2.01 2.76; B -1.07 2.70 -1.97; B 1.53 2.87 1.33"}, "at_the_top": {"neighbours": {"B": {"count": 5, "shortest_Å": 2.06, "mean_Å": 2.28}, "Ta": {"count": 4, "shortest_Å": 2.92, "mean_Å": 3.11}}, "charge_e": -0.4, "volume_Å³": 18.6, "moment_μB": 0.0, "atoms_near": "B -0.55 -0.20 1.98; B -1.60 0.84 -1.29; B 2.20 -0.04 -0.31; B 0.89 0.95 1.82; B -0.35 1.25 -2.31; B -2.04 -0.79 1.61; B 0.84 2.44 1.03; B -2.61 -0.48 -1.06; Ta 1.66 -1.36 1.98; Ta 1.55 -0.42 -2.48; B 0.05 -2.36 -1.79; B -1.67 -2.24 -1.31; Ta -2.78 1.24 0.65; B 2.40 1.59 -1.28; B 2.67 -1.84 -0.33; B 0.25 0.10 3.40; Ta -1.46 -0.71 -3.04; B 1.52 -2.99 -1.02; B -0.50 3.38 0.84"}, "moving_most_across_the_top": "the guest", "at_the_end": {"neighbours": {"B": {"count": 7, "shortest_Å": 2.2, "mean_Å": 2.29}, "Ta": {"count": 6, "shortest_Å": 2.93, "mean_Å": 3.07}}, "charge_e": -0.49, "volume_Å³": 17.8, "moment_μB": 0.0}, "jump_Å": 3.57, "neighbours_left_behind": 11, "other_atoms_that_moved_over_1_Å": ["B 1.4"], "band": [[0.0, 0.0], [0.7, 0.44], [1.4, 0.25], [1.4, 0.51], [1.5, 0.05], [2.1], [3.0, -0.12], [3.6, -0.73]], "other_bands'_tops_eV": ["1.14"], "moved_with_spin": false, "rise_in_the_cell's_pressure_from_start_to_top_GPa": -1.37, "estimated_change_at_a_relaxed_volume_eV": {"barrier": -0.06}}, "notes_on_the_results": {"doubts": ["At the end, a host atom lies over 1 Å from its place in the hop of the host's own atom."]}}], "run_times": ["r²SCAN relaxations and elastic bands in our DFT code, for a hop into a vacancy, 5 runs (119 atoms): 23 to 34 s each on one H200.", "searches for lower electronic states, and single points in r²SCAN, PBEsol and RPBE, in our DFT code, 11 runs (119 to 120 atoms): 834 to 2,400 s each on 16 vCPUs (AMD EPYC, Intel Xeon).", "a search for paths on the learned potential PET-MAD-S 1.6, 4 runs (119 atoms): 595 to 1,056 s each on 4 vCPUs (AMD EPYC).", "r²SCAN relaxations and elastic bands in our DFT code, for a hop into a vacancy, 3 runs (119 atoms): 457 to 1,055 s each on 16 vCPUs (AMD EPYC).", "searches for lower electronic states, and single points in r²SCAN, PBEsol and RPBE, in our DFT code, 4 runs (119 atoms): 76 to 80 s each on one H200.", "r²SCAN relaxations in our DFT code, of a guest on the host's site, 4 runs (120 atoms): 186 to 301 s each on 8 vCPUs (AMD EPYC, Intel Xeon).", "r²SCAN relaxation of an element's crystal in our DFT code, 2 runs (1 atoms): 9 to 21 s each on 8 vCPUs (AMD EPYC).", "PBEsol relaxation of an element's crystal in our DFT code, 2 runs (1 atoms): 7 to 16 s each on 8 vCPUs (AMD EPYC).", "RPBE relaxation of an element's crystal in our DFT code, 2 runs (1 atoms): 7 to 20 s each on 8 vCPUs (AMD EPYC)."]}